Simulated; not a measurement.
{"formula": "Cs3Sn2I2Cl5", "space_group": "I4/mmm", "property": "lattice thermal conductivity", "of": {"temperature_K": 300}, "method": {"name": "harmonic phonons by finite displacements in r²SCAN+rVV10", "program": "Our DFT code for the forces and phonopy 4.13 for the interpolation, with our own scripts for the force constants and sums", "known_error": "In our tests of r²SCAN, 11 of 136 crystals with a measured structure had an imaginary mode, and in 7 crystals whose lowest mode was at 20i to 73i cm⁻¹, VASP's lay within 9 cm⁻¹ of it."}, "notes": ["The values leave out spin–orbit coupling.", "The remaining notes are on the crystal's structure and ground state.", "The gap of a halide in r²SCAN+rVV10 is typically 25 to 35% too narrow, by our tests.", "With spin–orbit coupling a gap in r²SCAN+rVV10 is usually too narrow, so it needn't be nearer the real one than the gap without."], "caution": "Some of these results are doubtful; see the notes after them.", "values": {"conductivity_W_per_m_K": null}, "structure": {"cell": {"a": 5.537, "c": 29.621}, "sites": [["Cs", "2a", 0, 0, 0], ["Cs", "4e", 0, 0, 0.171], ["Sn", "4e", 0, 0, 0.4066], ["I", "4e", 0, 0, 0.3001], ["Cl", "2b", 0, 0, 0.5], ["Cl", "8g", 0, 0.5, 0.0882]], "relaxed_in": "r²SCAN+rVV10", "starting_structure": "a calculated one from the Alexandria database"}, "ground_state": {"method": "r²SCAN+rVV10", "program": "our DFT code", "energy_above_hull_meV_per_atom": 8, "magnetic_order": "none"}, "notes_on_the_results": {"notes": ["No conductivity was calculated, since the Boltzmann equation needs every phonon to be real.", "There are imaginary modes at 3 of the 4 wavevectors that were calculated. The lowest calculated mode is 45i cm⁻¹ at Γ. It has 91% of its kinetic energy on Cl, and moves the atoms mostly perpendicular to c. Cl moves furthest. So the crystal would distort at 0 K, unless zero-point motion prevents it. Heat can make such a structure stable, which harmonic phonons can't show."]}, "run_times": {"this_property": ["Our DFT code, r²SCAN+rVV10 single point (12 atoms, 72 k-points): 28 s on 4 vCPUs (Intel Xeon).", "Our DFT code, r²SCAN+rVV10 single point, 37 runs: from 13 s (12 atoms, 72 k-points) to 73 s (24 atoms, 36 k-points) on 16 vCPUs (Intel Xeon), summing to 18 min.", "Our DFT code, r²SCAN DFPT permittivity and Born charges with their ground state (12 atoms, 64 k-points, 512-point k-mesh for the density and further k-points of its own for the field's response): 2.8 min on 16 vCPUs (Intel Xeon).", "phonopy, phonon spectrum and thermal properties from given force constants (12 atoms): 5 s on 4 vCPUs (Intel Xeon).", "phonopy, phonon density of states from given force constants (12 atoms): 2 s on 4 vCPUs (Intel Xeon).", "Together these used 5.5 vCPU-hours."]}}